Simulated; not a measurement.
{"formula": "BiAlSe2", "space_group": "R-3m", "property": "relaxed structure and formation energy", "method": {"name": "r²SCAN+rVV10", "program": "our DFT code"}, "notes": ["A learned potential took the relaxation's first steps, and DFT finished it. No distortion of lower symmetry was looked for, except any that an order of spins or orbitals brings, so the crystal may be unstable against one.", "The values with spin–orbit coupling rest on a further run, with no atom moved. All the others leave it out. In our tests on six compounds, our DFT code and VASP differed by 0.01 eV per atom on average in the coupling's effect on the formation energy.", "The hull is built from a list of measured and predicted phases of these elements, in the same method. Most of those were relaxed by a learned potential and then loosely by DFT, which in a few left the potential's cell as it was.", "Without spin–orbit coupling, which lowers free atoms of Tl, Pb, Bi and Po, the cohesive energy is too high.", "The states at the Fermi level are averaged over about 0.1 eV.", "The formation energy is relative to rhombohedral Bi, fcc Al and trigonal Se.", "Our list of phases has no other structure of this formula, so none was compared."], "values": {"formation_energy_eV_per_atom": -0.676, "energy_above_hull_meV_per_atom": 71, "cohesive_energy_eV_per_atom": 3.6, "band_gap_eV": 0.0, "states_at_fermi_level_per_eV_per_atom": 0.12, "unenhanced_sommerfeld_coefficient_mJ_per_K2_per_mol_of_atoms": 0.29, "density_g_per_cm3": 6.59, "volume_Å3_per_atom": 24.81, "magnetic_order": "none", "formation_energy_with_spin_orbit_eV_per_atom": -0.663, "band_gap_with_spin_orbit_eV": 0.0, "states_at_fermi_level_with_spin_orbit_per_eV_per_atom": 0.14, "dimensions_of_bonding": 3, "is_polar": false, "nearest_neighbours_Å": {"Al–Se": 2.53, "Bi–Se": 2.89}, "neighbours": {"Bi": "2 Se at 2.89 Å (180° apart)", "Al": "6 Se at 2.53 Å [AlSe₆ octahedron]", "Se": "3 Al at 2.53 Å and 1 Bi at 2.89 Å"}, "shortest_distances_of_other_pairs_Å": {"Bi–Bi": 3.65, "Al–Al": 3.65}, "lowest_mixture_of_other_formulas": [{"formula": "BiAl2Se4", "space_group": "P4/nnc", "share_of_atoms": 0.875, "formation_energy_eV_per_atom": -0.854, "structure_is_from": "the Materials Project"}, {"formula": "Bi", "share_of_atoms": 0.125}], "energy_above_that_mixture_meV_per_atom": 71}, "structure": {"cell": {"a": 3.655, "c": 25.731}, "sites": [["Bi", "3a", 0, 0, 0], ["Al", "3b", 0, 0, 0.5], ["Se", "6c", 0, 0, 0.1124]], "relaxed_in": "r²SCAN+rVV10", "before_relaxation": {"source": "a calculated one from the Alexandria database", "space_group": "R-3m", "cell": {"a": 3.701, "c": 25.98}, "sites": [["Bi", "3a", 0, 0, 0], ["Al", "3b", 0, 0, 0.5], ["Se", "6c", 0, 0, 0.1125]]}}, "notes_on_the_results": {"notes": ["Through its 6 Se, Al shares edges with 6 Al. That count leaves out Bi.", "The relaxed crystal is itself among the listed phases, one built by analogy with a form of TlBiSe₂.", "No moments survive from a start with parallel spins."], "on_the_method": {"known_error": "On compounds with a large volume per atom in our tests, it missed measured formation enthalpies by 0.06 eV per atom and volumes by 1.7% on average. Its competing phases and elements may have used any of our builds. Put on one zero, their energies agreed within 0.13 meV per atom in nine of ten, but about one magnetic run in fifty ended in another state."}}, "run_times": {"relaxation_and_ground_state": ["The learned potential PET-MAD, first guess at the structure, which DFT may not use (4 atoms): 14 s on 4 vCPUs (AMD EPYC).", "Our DFT code, r²SCAN+rVV10 single point, 3 runs (4 atoms): from 7 s (100 k-points, spin-polarised) to 9 s (432 k-points, spin-polarised, light settings) on 4 vCPUs (AMD EPYC), summing to 23 s.", "Our DFT code, r²SCAN+rVV10 relaxation (4 atoms, 432 k-points, 6 steps): 14 s on 4 vCPUs (AMD EPYC).", "Our DFT code, r²SCAN+rVV10 relaxation (4 atoms, 2,700 k-points, 5 steps): 14 s on 16 vCPUs (AMD EPYC).", "Our DFT code, r²SCAN+rVV10 single point with band energies (4 atoms, 578 k-points, bands at 267 k-points): 14 s on 4 vCPUs (AMD EPYC).", "Our DFT code, r²SCAN+rVV10 single point with density of states (4 atoms, 1,728 k-points): 9 s on 16 vCPUs (AMD EPYC).", "Our DFT code, r²SCAN+rVV10+SOC single point with density of states (4 atoms, 1,728 k-points): 17 s on 16 vCPUs (AMD EPYC).", "Together these used 15 vCPU-minutes."]}}